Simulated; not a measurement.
{"formula": "SrAlH4I", "space_group": "C2/m", "property": "relaxed structure and formation energy", "method": {"name": "r²SCAN", "program": "dft", "known_error": "On compounds other than oxides and halides in our tests, it missed measured formation enthalpies by 0.06 eV per atom and volumes by 1.6% on average. Its competing phases and elements may have used any of our builds. Put on one zero, their energies agreed within 0.13 meV per atom in nine of ten, but about one magnetic run in fifty ended in another state."}, "notes": ["A learned potential took the relaxation's first steps, and DFT finished it. No distortion of lower symmetry was looked for, except any that an order of spins or orbitals brings, so the crystal may be unstable against one.", "The values with spin–orbit coupling rest on a further run, with no atom moved. All the others leave it out.", "The hull is built from a list of measured and predicted phases of these elements, in the same method. Most of those were relaxed by a learned potential and then loosely by DFT, which in a few left the potential's cell as it was.", "The formation energy leaves out zero-point energy, which matters with so much hydrogen.", "A label such as H1 counts that element's sites, in the structure's order.", "Our list of phases has no other structure of this formula, so none was compared.", "The gap in r²SCAN is typically 20 to 30% too narrow, by our tests."], "structure": {"cell": {"a": 12.801, "b": 6.18, "c": 6.507, "beta": 89.72}, "sites": [["Sr", "4i", 0.2193, 0, 0.2711], ["Al", "4i", 0.088, 0, 0.7238], ["H", "4i", 0.0353, 0, 0.3219], ["H", "4i", 0.1106, 0, 0.9647], ["H", "8j", 0.1465, 0.2048, 0.6074], ["I", "4i", 0.3648, 0, 0.8418]], "relaxed_in": "r²SCAN", "before_relaxation": {"source": "a calculated one from the Alexandria database", "space_group": "C2/m", "cell": {"a": 12.698, "b": 6.18, "c": 6.408, "beta": 90.51}, "sites": [["Sr", "4i", 0.2232, 0, 0.2745], ["Al", "4i", 0.0867, 0, 0.722], ["H", "4i", 0.0386, 0, 0.3264], ["H", "4i", 0.1098, 0, 0.9688], ["H", "8j", 0.1453, 0.2067, 0.605], ["I", "4i", 0.365, 0, 0.8371]]}}, "values": {"formation_energy_eV_per_atom": -0.61, "energy_above_hull_meV_per_atom": 34, "cohesive_energy_eV_per_atom": 2.89, "band_gap_eV": 3.89, "gap_is_direct": false, "least_direct_gap_eV": 4.08, "density_g_per_cm3": 3.17, "volume_Å3_per_atom": 18.38, "magnetic_order": "none", "formation_energy_with_spin_orbit_eV_per_atom": -0.606, "band_gap_with_spin_orbit_eV": 3.81, "least_direct_gap_with_spin_orbit_eV": 3.98, "dimensions_of_bonding": 3, "is_polar": false, "nearest_neighbours_Å": {"Al–H": 1.6, "Sr–H": 2.38, "H–I": 3.35}, "neighbours": {"Sr": "6 H at 2.38 to 2.69 Å and 3 I (1 at 3.35 and 2 at 3.36 Å) [1 more I at 4.16 Å]", "Al": "4 H (1 at 1.60, 1 at 1.61 and 2 at 1.65 Å) [AlH₄ tetrahedron, angles 100 to 111°]", "H1": "1 Al at 1.61 Å and 1 Sr at 2.38 Å", "H2": "1 Al at 1.60 Å and 1 Sr at 2.44 Å", "H3": "1 Al at 1.65 Å and 2 Sr at 2.63 and 2.69 Å", "I": "9 H at 3.35 to 3.51 Å and 3 Sr (1 at 3.35 and 2 at 3.36 Å)"}, "shortest_distances_of_other_pairs_Å": {"Sr–Al": 3.38, "Al–Al": 3.69}, "lowest_mixture_of_other_formulas": [{"formula": "SrAlH5", "space_group": "P2_12_12_1", "share_of_atoms": 0.5, "formation_energy_eV_per_atom": -0.411, "structure_is_from": "the Materials Project"}, {"formula": "AlH3", "space_group": "R-3c", "share_of_atoms": 0.286, "formation_energy_eV_per_atom": -0.068, "structure_is_from": "the Materials Project"}, {"formula": "SrI2", "space_group": "Pnma", "share_of_atoms": 0.214, "formation_energy_eV_per_atom": -1.956, "structure_is_from": "the Materials Project"}], "energy_above_that_mixture_meV_per_atom": 34}, "notes_on_the_results": {"notes": ["Through its 6 H and 3 I, Sr shares edges with 4 Sr and 1 Al, and corners with 2 Sr and 4 Al. Through its 4 H, Al shares an edge with 1 Sr, and corners with 4 Sr.", "The formation energy is relative to fcc Sr (ferromagnetic in r²SCAN, unlike the real metal; the moments lower that metal by about 8 meV per Sr atom), fcc Al, H₂ molecules and solid I₂.", "The SrAlH₅ in the mixture lies 8 meV per atom below a measured form, which is in space group Pbcm (COD 3000167).", "No moments survive from a start with parallel spins.", "The band gap is indirect, from the zone-boundary point k = (0, 0, 0.5) to Γ. The least direct gap lies at a point near k = (0.3, 0, 0.07). Here k is in the reciprocal axes of the conventional cell."]}, "run_times": {"relaxation_and_ground_state": ["The learned potential PET-MAD, first guess at the structure, which DFT may not use (14 atoms): 13 s on 4 vCPUs (AMD EPYC).", "r²SCAN single point, 3 runs (14 atoms): from 7 s (36 k-points) to 18 s (144 k-points) on 4 vCPUs (Intel Xeon), summing to 40 s.", "r²SCAN relaxation (14 atoms, 36 k-points, 7 steps): 25 s on 4 vCPUs (Intel Xeon).", "r²SCAN single point with band energies (14 atoms, 36 k-points, bands at 86 k-points): 8 s on 16 vCPUs (Intel Xeon).", "r²SCAN single point with band energies, 3 runs (14 atoms, 36 k-points): from 10 s (bands at 10 k-points) to 13 s (bands at 26 k-points) on 4 vCPUs (Intel Xeon), summing to 33 s.", "r²SCAN+SOC single point with band energies (14 atoms, 36 k-points, bands at 12 k-points): 10 s on 16 vCPUs (Intel Xeon).", "Together these used 12 vCPU-minutes."]}}